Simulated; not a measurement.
{"formula": "ZrPd2Al5", "space_group": "I4/mmm", "property": "optical response and colour of a metal", "method": {"name": "r²SCAN", "program": "dft", "known_error": "In our tests on 21 metals, its reflectance near 633 nm missed the measured one by 4 percentage points in the median, but by 19 to 28 in copper, TiN and AuAl₂, and in an earlier test by 38 in VN."}, "notes": ["The spectrum is that of independent particles, without local fields or spin–orbit coupling. The free electrons' damping isn't calculated, but taken as 0.1 eV. The transitions between bands are smeared by 0.1 eV, and their lifetimes, which would smooth peaks and dips, are left out.", "A reflectance is a flat surface's at normal incidence, and the colour is that of its mirror reflection in daylight. They and ε are means over polarisations. The film is free-standing and has that mean ε, and the sunlight is AM1.5G. The sphere is far smaller than the wavelength, and a value for a range is a mean over photon energy. The dip is the lowest clear local minimum from 390 to 750 nm, and its place is only rough.", "The lowest plasmon is taken as the first energy at which ε₁ rises through zero with an ε₂ under 2, or under 5 if that zero is sharp. The strongest peak of energy loss can lie far higher. Over 8 eV ε₁ often grazes zero, so the plasmon can be many eV wide, and another zero could have counted. Its energy hasn't been tested against measurement."], "structure": {"cell": {"a": 4.097, "c": 15.036}, "sites": [["Zr", "2a", 0, 0, 0], ["Pd", "4e", 0, 0, 0.2369], ["Al", "2b", 0, 0, 0.5], ["Al", "8g", 0, 0.5, 0.139]], "relaxed_in": "r²SCAN", "starting_structure": "a calculated one, made by putting other elements into a structure from the Materials Project or the Crystallography Open Database and relaxing it with the learned potential PET-OMat"}, "values": {"unscreened_plasma_energy_of_free_electrons_eV": 3.97, "least_unscreened_plasma_energy_over_polarisations_eV": 2.72, "polarisation_of_plasmon_and_onset": "across c", "lowest_plasmon_eV": 17.17, "interband_onset_eV": null, "reflectance_percent": {"450 nm": 53, "550 nm": 56, "633 nm": 56, "650 nm": 56}, "permittivity_at_633_nm": {"ε1": 5.1, "ε2": 28}, "dip_in_reflectance": {"wavelength_nm": 400, "reflectance_percent": 48}, "interband_ε2": {"0.5 eV": 24, "0.75 eV": 20, "1 eV": 26, "1.25 eV": 28, "1.5 eV": 28, "2 eV": 27, "3 eV": 16, "5 eV": 10}, "colour_CIELAB": {"L*": 79, "a*": 0, "b*": 3, "C*": 3}, "sunlight_absorbed_by_an_opaque_piece_percent": 44, "daylight_through_a_10_nm_film_percent": 18, "width_of_hyperbolic_range_eV": 0.0, "absorption_of_a_small_sphere_in_water_um2_per_um3": {"400 to 700 nm": 12, "700 to 1350 nm": 4.2}, "mean_interband_ε2_from_800_to_2500_nm": 25}, "ground_state": {"method": "r²SCAN", "program": "dft", "energy_above_hull_meV_per_atom": 0, "magnetic_order": "none"}, "notes_on_the_results": {"notes": ["The free electrons' plasma energy is 3.97 eV (4.5 across c and 2.7 along c). The plasmon is given for light polarised across c, where the crystal conducts best. That polarisation's ε₁ first rises through zero at 0.80 eV, but with an ε₂ of 22 that is too damped to count as a plasmon. The lowest zero that is sharp, or has little loss, is the plasmon at 17.17 eV.", "Up to 8 eV, the mean ε₂ of the transitions between bands has a local peak of 28 at 1.3 eV. For light polarised across c, the ε₂ of the transitions between bands is already over 1 at 0.3 eV, the lowest energy that is looked at, so no onset is given. A clear window, in which it stays under 1 just above the plasmon, is looked for only where the plasmon lies under 5 eV.", "The absorption of a small sphere of it in water has no strong, clear peak between 0.5 and 5 eV, but rises to 54 μm² per μm³ by 5 eV. The sphere's plasmon needs ε₁ near −3.5 and a small ε₂.", "From 3.27 eV to 3.88 eV, ε₁ is negative for one polarisation and positive for another, and that is the widest of several such stretches. But to count as hyperbolic it has to be larger in size than ε₂ in both, and no such range is 0.05 eV wide. Within that stretch it comes nearest at 3.31 eV, where ε is 1.0 + 15i across c and −1.8 + 24i along c."]}, "run_times": {"this_property": ["r²SCAN single point with independent-particle optics (8 atoms, 512 k-points, 54 empty bands, k·p interpolation between the k-points): 5.3 min on 4 vCPUs (AMD EPYC)."]}}